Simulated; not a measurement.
{"property": "migration barrier of a dopant or an impurity", "host": "ZnO", "host_structure": "wurtzite", "guest": "La", "defect": "interstitial La", "charge": 3, "unpaired_electrons": 0, "choice_of_charge": "Only this charge was tried. It needn't be the stable one at a given Fermi level.", "definition": "The highest point of the lowest path that was found on which the guest can travel without end in at least one direction, counted from the defect's lowest form (a form is a relaxed local minimum), at a fixed charge and spin. As for diffusion in equilibrium, the path needn't pass through that form, though a guest that starts there has to get out of it first. The guest may take a host atom's site while that atom stays beside it (within 3.3 Å for the lowest form, unless the path has a lower one, and about 4.7 Å on the way, or 0.3 Å more in the larger cell). It leaves out the energy to form the defect, and any trapping at others.", "method": "Plane-wave PAW DFT in our DFT code, on the host's r²SCAN lattice, with the supercell fixed and all atoms free. Forms were relaxed from many starts and joined by climbing-image elastic bands, in r²SCAN at 420 eV, in 96 sites with one mean-value k-point. The search then went on from its low forms and hops in 300 sites with one mean-value k-point. In all it took 155 relaxations and 147 bands in r²SCAN. r²SCAN's barrier is from single points on the deciding structures, at 520 eV with 2×2×2 k-points. HSE06's adds to each of those the change from r²SCAN to HSE06 in the 96-site cell, where both relaxed the forms and the bands. HSE06 had no search of its own. The barrier has no spin polarisation. Single points at 420 eV, with the searches' k-points, then tested the lowest form and the highest saddle against r²SCAN's triplet and, if that lay under 2.5 eV above, against a start with opposite spins. Warnings about magnetism can come from those. A charged cell has a uniform background, and no correction, which would nearly cancel in a barrier. There is no zero-point, thermal, spin–orbit or added dispersion term.", "known_errors": "Against measured barriers of interstitials, r²SCAN missed 13 in covalent semiconductors, mostly silicon, by 0.11 eV on average (at worst 0.75 too low); 5 of H, Li and He in TiO₂, SnO₂ and In₂O₃ by 0.42 eV on average (at worst 1.15 too low); and 10 loosely measured ones, most in nitrides, by 0.43 eV on average (at worst 1.15 too low). HSE06 did about as well. None was of a halogen or in HfO₂, ZrO₂ or Al₂O₃, and a measured barrier can include trapping or be along a harder direction. The search can miss a lower form or path. A second one, with other random starts and twice the effort, moved 3 of 97 barriers by over 0.1 eV. VASP, on the same structures, came within 0.02 eV of 18 r²SCAN barriers of closed-shell defects in hosts with a gap, on average, and 0.11 at worst.", "doubts": ["Some of these results are doubtful; see the notes after them."], "migration_barrier_eV": {"r2SCAN": 1.25, "HSE06": 1.27}, "r2SCAN_barrier_is_for_travel": "in all three dimensions, to within about 0.05 eV", "directions": {"about": "These are r²SCAN's as relaxed, and those by extent count from form A. Directions and planes are in the conventional cell, and stand for their equivalents, which together may span more dimensions than one path does. All but the lowest had a lighter search, and so are upper bounds.", "r2SCAN_barriers_by_extent_of_travel_eV": {"within the (0 0 1) plane": 1.25, "in all three dimensions": 1.27}}, "path": {"about": "Structures and energies here are r²SCAN's as relaxed, before the final single points, and energies count from form A. A letter stands for all of a form's copies by symmetry, and a hop may be taken either way. Up to five of the lowest forms are listed, with those on the path. Other atoms than those named may lie well off their sites.", "forms": {"A": {"r2SCAN_energy_eV": 0.0, "is": "La on a site of Zn, with a displaced Zn atom 3.2 Å from it. Nearest to the guest are 4 O at 2.23 to 2.31 Å."}, "B": {"r2SCAN_energy_eV": 0.18, "is": "La 0.5 Å from a site of Zn, with a displaced Zn atom 3.0 Å from it. Nearest to the guest are 4 O at 2.23 to 2.33 Å."}, "C": {"r2SCAN_energy_eV": 0.38, "is": "La 0.3 Å from a site of Zn, with a displaced Zn atom 3.1 Å from it. Nearest to the guest are 4 O at 2.21 to 2.32 Å."}, "D": {"r2SCAN_energy_eV": 0.47, "is": "La 0.5 Å from a site of Zn, with a displaced Zn atom 2.9 Å from it. Nearest to the guest are 4 O at 2.18 to 2.42 Å and 1 O at 2.65 Å."}, "E": {"r2SCAN_energy_eV": 0.96, "is": "La between the sites. Nearest to the guest are 3 O at 2.28 Å and 3 O at 2.53 Å."}}, "hops": [{"hop": 1, "between": ["A", "E"], "largest_moves": "Zn by 2.4 Å, La by 1.9 Å, Zn by 1.1 Å, Zn by 1.1 Å and Zn by 1.1 Å", "r2SCAN_energies_along_it_eV": [0.0, 0.17, 0.48, 1.01, 1.25, 1.08, 0.96], "is_the_highest": true}], "a_sequence_of_hops_that_repeats": [1, 1], "at_the_highest_saddle": "Nearest to the guest are 3 O at 2.22 to 2.29 Å and 3 O at 2.53 to 2.71 Å."}, "r2SCAN_as_relaxed_by_sites_in_the_supercell_eV": {"96": 1.06, "300": 1.25, "96, for the larger cell's form and saddle": 1.13}, "structures": {"about": "The cells are the host's r²SCAN ones. The atoms are those within 4.5 Å of the guest, in Å from it, as r²SCAN relaxed them. The saddle needn't lie beside the lowest form.", "space_group": "P6_3mc (186)", "conventional_cell_ang": [[3.235, 0.0, 0.0], [-1.618, 2.802, 0.0], [0.0, 0.0, 5.211]], "supercell_ang": [[0.0, 0.0, -15.634], [8.088, -14.008, 0.0], [-8.088, -14.008, 0.0]], "lowest_form": ["La 0.00 0.00 0.00", "O -1.76 -1.02 -0.90", "O 0.14 0.08 2.24", "O 0.30 2.10 -0.93", "O 1.97 -0.78 -0.93", "Zn -1.57 -0.91 2.66", "Zn 2.26 1.30 -1.94", "Zn -3.27 0.06 -0.17", "Zn -1.58 -2.86 -0.17", "O 0.12 0.07 -3.28", "Zn -1.46 2.98 -0.18", "Zn 1.85 -2.76 -0.18", "Zn 0.14 2.02 2.69", "Zn 1.83 -0.89 2.69", "Zn -1.60 -0.92 -2.87", "O -3.04 0.08 1.80", "O -1.45 -2.67 1.80", "Zn -0.02 2.02 -2.94", "Zn 1.74 -1.03 -2.94", "Zn 1.79 3.09 0.07", "Zn 3.57 0.01 0.07", "O -1.40 2.85 1.78", "O 1.77 -2.64 1.78", "O -3.01 1.93 -0.78", "O 0.16 -3.57 -0.78", "O 3.32 1.92 -0.51", "O 1.75 2.89 1.98", "O 3.38 0.07 1.98", "Zn -3.06 1.95 2.45", "Zn 0.16 -3.63 2.45"], "highest_saddle": ["La 0.00 0.00 0.00", "O 0.31 -1.39 1.71", "O -1.44 -0.41 -1.71", "O -1.25 1.28 1.43", "O 1.87 1.32 1.07", "O 2.01 -0.36 -1.55", "O 0.32 2.24 -1.49", "Zn -1.54 -0.56 2.31", "Zn 2.15 1.62 -0.95", "Zn -1.50 1.57 -1.89", "Zn 1.00 -1.84 -2.08", "Zn 2.10 -0.51 2.08", "Zn 0.32 2.41 1.95", "O -2.83 -1.38 1.12", "Zn -2.97 -1.40 -0.88", "O 0.33 -3.46 -1.62", "Zn 0.32 -3.34 1.90", "Zn 3.64 -1.37 -0.79", "Zn -1.33 -0.56 -3.71", "O 3.55 -1.39 1.17", "Zn -2.90 2.32 1.79", "O 0.43 -1.46 -3.98", "Zn 0.30 4.18 -0.83", "O -3.11 2.46 -1.64", "O 0.32 4.16 1.14", "Zn 2.13 -0.31 -3.78", "Zn 0.40 2.43 -3.59", "O -1.32 -0.48 4.16", "O -1.32 1.45 -3.98", "O 1.98 -0.45 3.98", "Zn -1.34 -4.21 -0.83"]}, "notes_on_the_results": {"doubts": ["In r²SCAN a form with the displaced host atom further from the guest, or the host further rearranged, lies up to 0.5 eV below the lowest compact form. It isn't the zero here, so the barrier may be too low by that much, or the defect may break up before it travels."]}, "warnings_in_any_run_including_those_set_aside": {"cutoff_below_recommended": "The cutoff of 420 eV is below the recommended 500 eV.", "neb_end_point": "The last end point is at least 0.472 eV higher than another geometry on the same side of the energy maximum, so the barrier from this end point is underestimated.", "lost_moment": "An atom or the cell lost its initial magnetic moment.", "barrier_in_doubt": "The path is highest at an end point, so it has no barrier, to the accuracy of force_tolerance."}, "run_times": ["a first look at one charge, with several r²SCAN relaxations side by side, in our DFT code (97 atoms): 259 s on 16 vCPUs (AMD EPYC).", "a stretch of the search, which is many r²SCAN relaxations and elastic bands, in our DFT code, 11 runs (97 to 301 atoms): 4,337 to 8,558 s each on 16 vCPUs (AMD EPYC).", "r²SCAN single point, in our DFT code, 2 runs (97 atoms): 21 to 24 s each on 16 vCPUs (AMD EPYC).", "r²SCAN single point, at the higher cutoff and on the finer mesh, in our DFT code, 5 runs (301 atoms): 462 to 588 s each on 16 vCPUs (AMD EPYC).", "relaxations in r²SCAN and then in HSE06, in our DFT code, 2 runs (97 atoms): 83 to 92 s each on 16 vCPUs (AMD EPYC).", "elastic bands in r²SCAN and then in HSE06, with their ends' relaxations, in our DFT code, 3 runs (97 atoms): 543 to 762 s each on 16 vCPUs (AMD EPYC).", "HSE06 single point, in our DFT code (97 atoms): 70 s on 16 vCPUs (AMD EPYC).", "r²SCAN single points that test a closed shell against spin-polarised states, in our DFT code (301 atoms): 985 s on 16 vCPUs (AMD EPYC).", "r²SCAN and HSE06 single points that test a closed shell against spin-polarised states, in our DFT code, 2 runs (97 atoms): 414 to 455 s each on 16 vCPUs (AMD EPYC)."]}